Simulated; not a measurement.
{"formula": "La4VOSe6", "space_group": "P6_3mc", "property": "band gap and magnetic moments under pressure", "method": {"name": "r²SCAN, from cells of slightly less and more volume with the shape and atoms relaxed, at 0 K", "program": "dft", "known_error": "In our tests of r²SCAN on nine mostly stiff crystals without moments, the gap's dE/d ln V was on average 1.0 eV from the measured one and its dE/dP 7 meV per GPa, though a soft crystal's error per GPa can be many times that, and those tests say nothing of a magnet's slopes."}, "notes": ["The remaining notes are on the crystal's structure and ground state.", "r²SCAN can choose the wrong magnetic order, or give one to a crystal that really has none."], "caution": "Some of these results are doubtful; see the notes after them.", "structure": {"cell": {"a": 9.794, "c": 7.067}, "sites": [["La", "2b", "1/3", "2/3", 0], ["La", "6c", 0.1992, 0.8008, 0.4525], ["V", "2a", 0, 0, 0.3021], ["O", "2b", "1/3", "2/3", 0.335], ["Se", "6c", 0.1207, 0.8793, 0.0565], ["Se", "6c", 0.4704, 0.5296, 0.739]], "relaxed_in": "r²SCAN", "starting_structure": "a guess, made by putting other elements into another crystal's structure, and relaxing or resizing it with learned potentials"}, "values": {"gap_slope_with_pressure_meV_per_GPa": -9.6, "gap_slope_with_log_volume_eV": 0.68, "least_direct_gap_slope_with_log_volume_eV": 0.68, "log_moment_slope_with_log_volume": 0.17, "hydrostatic_bulk_modulus_GPa": 70.2}, "ground_state": {"method": "r²SCAN", "program": "dft", "energy_above_hull_meV_per_atom": 0, "band_gap_eV": 1.85, "magnetic_order": "antiferromagnetic"}, "notes_on_the_results": {"notes": ["With 2% less and more volume (steps of 0.02 in ln V), and the shape and atoms relaxed, in the same magnetic order, the pressure changes by +1.47 and −1.34 GPa, which is a bulk modulus of 70.2 GPa. Each 1% of volume changes a by 0.34% and c by 0.32%.", "The r²SCAN gap changes by −15 meV when squeezed and by +12 meV when stretched, so dE/d ln V is 0.68 eV and dE/dP is −9.6 meV per GPa.", "The gap stays direct, so the least direct gap has nearly the same slope.", "The integral of the spin density's size, which is 0.26 μB per atom, changes by −0.34% when squeezed and by +0.33% when stretched, so d ln m/d ln V is 0.17.", "A slope of under 1 eV in the volume is within the method's error, so even its sign is unsure.", "The remaining notes are on the crystal's structure and ground state.", "Without a U, the gap in r²SCAN of a compound with moments on an open d shell can be several times too narrow."]}, "run_times": {"this_property": ["r²SCAN relaxation in a fixed cell, 6 runs (48 atoms, 36 k-points, spin-polarised): from 2.4 min (3 steps) to 4.2 min (5 steps) on 16 vCPUs (AMD EPYC), summing to 18 min.", "r²SCAN single point with band energies, 3 runs (48 atoms, 36 k-points, bands at 19 k-points, spin-polarised): 94 s to 2.2 min each on 16 vCPUs (AMD EPYC), summing to 5.7 min.", "Together these used 6.4 vCPU-hours."]}}